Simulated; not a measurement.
{"formula": "BaEuCu2Se2F2", "space_group": "P4mm", "property": "magnetocrystalline anisotropy and orbital moments", "method": {"name": "r²SCAN with spin–orbit coupling, by second variation with a local stand-in for r²SCAN's exchange–correlation kernel in the spins' response, and then self-consistently", "program": "dft", "known_error": "On insulators of Gd and Eu in our tests, the results that passed our checks missed the measured anisotropy by up to 0.4 meV for each such atom."}, "notes": ["These values belong to the calculated collinear order, which may well not be the real one, and another order would have others.", "The finest k-mesh has 1,176 points, with 92 empty bands and a smearing of 0.05 eV.", "The remaining notes are on the crystal's structure and ground state.", "r²SCAN can make the volume of a compound of divalent Eu 5% too small.", "r²SCAN puts europium's filled 4f states too high, so the real gap may be much wider than r²SCAN's.", "r²SCAN can choose the wrong magnetic order, or give one to a crystal that really has none."], "caution": "Some of these results are doubtful; see the notes after them.", "values": {}, "structure": {"cell": {"a": 4.117, "c": 8.992}, "sites": [["Ba", "1a", 0, 0, 0], ["Eu", "1b", 0.5, 0.5, 0.3376], ["Cu", "2c", 0.5, 0, 0.655], ["Se", "1a", 0, 0, 0.4964], ["Se", "1b", 0.5, 0.5, 0.8181], ["F", "2c", 0.5, 0, 0.1816]], "relaxed_in": "r²SCAN", "starting_structure": "a calculated one from the Open Quantum Materials Database"}, "ground_state": {"method": "r²SCAN", "program": "dft", "energy_above_hull_meV_per_atom": 30, "magnetic_order": "ferromagnetic", "kind_of_order_is_decided_in_this_method": false}, "notes_on_the_results": {"notes": ["None of the figures below is given as a value, since it is an oxide, a chalcogenide or a halide of Eu with under 0.5 eV of gap in r²SCAN, which is often false, as semilocal functionals put Eu's filled f levels too high, and then spoils the anisotropy.", "Spin–orbit coupling is added to the collinear state by second variation, and then self-consistently. In r²SCAN the spin moments within atomic spheres are Eu 6.74 μB. The net spin moment gives μ₀M = 0.54 T. Without spin–orbit coupling, and on a rough k-mesh, the gap is about 0.4 eV. With the coupling, the narrowest in the self-consistent runs is 0.18 eV.", "The spins come out lying in the plane at right angles to c. Along c they cost 0.242 meV per magnetic atom more, so K = −0.254 MJ/m³, to within about 0.036 from the k-points and their smearing.", "Orbital moments within atomic spheres, in second variation, with the spins along c and then along a, and positive where parallel to the atom's spin: Eu −0.028 and −0.028 μB.", "The remaining notes are on the crystal's structure and ground state.", "The magnetic order is undecided, since the lowest states are too close to rank with confidence.", "The gap depends on the order: in r²SCAN and on the same k-points, another state, with opposed spins and no net moment, has a gap that is 0.15 eV wider."]}, "run_times": {"this_property": ["r²SCAN single point with force-theorem magnetic anisotropy (8 atoms, 147 k-points, spin-polarised): 98 s on 4 vCPUs (Intel Xeon).", "r²SCAN single point with force-theorem magnetic anisotropy (8 atoms, 147 k-points, 1,176-point k-mesh for the non-self-consistent bands, spin-polarised): 2.4 min on 16 vCPUs (Intel Xeon).", "pymatgen, Ewald sums of magnetic dipoles: 1 s on 4 vCPUs (AMD EPYC).", "r²SCAN+SOC single point, 2 runs (8 atoms, 1,176 k-points): 13 to 27 min each on 16 vCPUs (Intel Xeon).", "Together these used 11 vCPU-hours."]}}